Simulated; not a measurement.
{"title": "Selective deposition: H₂ [hydrogen] on what Mo(NMe₂)₄ [tetrakis(dimethylamido)molybdenum] leaves on amorphous MoO₃ with 4.1 OH per nm² (a model of molybdenum's native oxide)", "notation": "A star marks what is bound to the surface. NMe₂ is dimethylamido. Where an atom is called the face's, it may be the fragment's.", "series": [{"series": "Selective deposition: H₂ [hydrogen] on what Mo(NMe₂)₄ [tetrakis(dimethylamido)molybdenum] leaves on each surface", "what_changes": "the surface"}, {"series": "Selective deposition: H₂ [hydrogen] on what each precursor leaves on amorphous MoO₃ with 4.1 OH per nm² (a model of molybdenum's native oxide)", "what_changes": "the precursor"}, {"series": "Selective deposition: each co-reactant on what Mo(NMe₂)₄ [tetrakis(dimethylamido)molybdenum] leaves on amorphous MoO₃ with 4.1 OH per nm² (a model of molybdenum's native oxide)", "what_changes": "the co-reactant"}], "method": {"slab": "The slab is a free film of fixed area, which a learned potential quenched from the melt, gave three split water molecules on top, and annealed. r²SCAN+rVV10 then relaxed it, and found no lower form in three anneals of 2 ps from 600 K. Its lower part is held, and its back is bare. It carries the product of the fastest first reaction that was found, O–H* + Mo(NMe₂)₄ → O–Mo(NMe₂)₃* + HNMe₂. For this record DFT relaxed all but the 43 held atoms of the slab's 132 (Mo₂₅C₆H₂₃N₃O₇₅), in a periodic cell of 13.00 by 13.00 Å at 120° (1.46 nm²) that is 30 Å high.", "dft": "Plane-wave PAW DFT, with a cutoff of 540 eV (around which the plane waves fade out), the Γ point alone, Gaussian smearing of 0.01 eV and a dipole correction. Each gas is one molecule in a box, at the same cutoff. Structures were converged on r²SCAN+rVV10's own forces, to 0.03 eV/Å unless a doubt says otherwise, by our optimiser, in which a learned potential only chooses the next point. Each energy is then a single point with a search for lower electronic states, magnetic ones included. The values in HSE06-D3(BJ), optB88-vdW and rev-vdW-DF2 are such single points on r²SCAN+rVV10's structures, and not those methods' own minima or saddles. ωB97M-V was run only where r²SCAN+rVV10 gives the slab a gap of over 1.2 eV in all the states concerned.", "search_for_poses": "The bound state is the lowest unreacted one that the searches for reactions met, so only places near the reacting sites were tried.", "search_for_reactions": "The sorts of reaction were chosen by rule, from the molecule's groups and the face's sites. Each was searched with the potential PET-MAD (PET-MAD-S 1.6, learned from r²SCAN without spin), with D3(BJ) added, from many docked starts at a few sites of each kind, by climbing from half-made bonds and by driving them. A second search with a learned potential proposed further paths. DFT followed the likeliest paths of the likeliest sorts, going by their tops and by how firmly their products are held. A product is its own path's, and a lower one may lie at another site. A saddle has a negative curvature in DFT, and was followed down on both sides. No barrier was searched for between the gas, the bound state and a path's own start. A lower path, or another reaction altogether, may exist.", "states": "All of these are r²SCAN+rVV10's, unless a key names another method. An atom's number is its place in the cell, and a bonded neighbour is any atom within about 1.3 times the sum of the covalent radii, which at a saddle can be a mere contact. Energies count from the surface before the step, with any arriving gas far away. An imaginary wavenumber is from DFT's curvature along a direction that the optimiser's model gave, so its size is a lower limit. Atoms' moments are Hirshfeld's. A slab's gap and edges are those of the whole thin slab at its k-points, surface states and underside included, so they aren't the material's own. Where a molecule has no bound empty level, its LUMO is a state of its box. The dipole is the whole cell's, and is positive where its positive end is on top. Lists of vibrations hold the other atoms still, and so can give a smaller imaginary one. Positions are those of the molecule and the atoms that hold it, with the vacuum along +z."}, "known_errors": ["This method's transition states missed our check against measurements: r²SCAN+rVV10 put 18 of 19, mostly of small molecules on silicon and metals, lower against the gas than experiments do, and was off by 0.38 eV on average (76% of their mean size, or 3.7 decades in a rate at 250 °C), and rev-vdW-DF2 by 0.30 eV (59%). A second check judged r²SCAN+rVV10's mean errors by pass marks that we fixed beforehand. Its measurements are mostly of small molecules, and its desorptions mostly of weakly bound ones, near 200 K. The 55 free-energy barriers to desorption from metals were 22% off, mostly too high, which passes, but is no better than guessing one value for all (rev-vdW-DF2 was 30% off, mostly too low, and misses). Without Au and Ag r²SCAN+rVV10's error is 32%, which would miss. The 31 on bare oxides and graphite were 18% off, which passes (rev-vdW-DF2 was 29% off, and misses). The 20 prefactors of desorption were 1.5 decades off, mostly too high, which only just passes, but is no better than guessing one value for all. The 16 free-energy barriers to a first reaction on metals were 26% off, mostly too low, which misses (rev-vdW-DF2 was 26% off, mostly too low, and misses). The 14 free-energy barriers to a layer's decomposition on metals were 51% off, mostly too high, which misses, and is no better than guessing one value for all (rev-vdW-DF2 was 50% off, and misses). The worst was four times too high, in a perfect layer that left its fragments no free site, and 3 more layers gave no value. The 10 chances that a precursor reacts at a collision were 4.2 decades off, too high in 8, which misses, and is no better than guessing one value for all (rev-vdW-DF2 was 4.0 decades off, too high in 8, and misses). About half of those references are our estimates from the dose that saturates a face, whereas the calculation is for its best site. The 12 chances that H₂ or CH₄ reacts at a collision with a metal were 1.6 decades off, too high in 12, which passes (rev-vdW-DF2 was 1.0 decades off, too high in 10, and passes). The 43 full layers' densities were 27% off, which misses. On metals the outcome was right for 42 of 43 molecules that react on heating, and 18 of 27 that leave whole, which misses. Another 5 of its slowest cases hadn't ended. No rate was checked for a precursor of Mo, Ru or Hf, on a native oxide, or for any precursor on a layer.", "In r²SCAN+rVV10, 39 bound states moved by 0.02 eV on average (1% of the binding), and by 0.2 eV at most. The tops of 34 fastest reactions moved by 0.11 eV (11% of the barrier): four were lower by 0.1 to 0.5 eV, and three were higher, the worst by 0.8 and 1.2 eV. Once a slower reaction's top fell by 0.5 eV, which made it the fastest. Both searches share their potentials and their rules for sites, so they can miss the same path.", "Outside the rates, energies are electronic ones, extrapolated to no smearing, with no zero-point, thermal or entropy terms and no spin–orbit coupling. They hold for this slab and coverage, and the slab's size wasn't varied for this case.", "The face is one ideal slab, without steps, defects or impurities other than any that its description names, and it carries one such molecule in each cell.", "These are calculated steps on ideal slabs, and no forecast of whether or where a film grows, even where the methods agree. A rule that we built on such steps called 22 of 50 published cases of selective deposition rightly (44%), where always saying “no selectivity” gets 25."], "doubts": ["This is one patch of 1.5 nm² of one glass, whose sites differ from each other and from other patches'. It has a hollow about 5 Å deep. All of its Mo is Mo(VI), where a real native oxide has lower oxides and the metal beneath it, which can take or give electrons.", "The fragment is taken as given. By r²SCAN+rVV10 at 250 °C and 10 Pa it forms at 10^2.4 s⁻¹ for each site. That first reaction has doubts of its own.", "Some of these results are doubtful; see the notes after them."], "binding": {"value": {"quantity": "adsorption energy, which is negative where it binds. With its sign turned it's the barrier to desorption, if none lies in the way of adsorption", "eV": {"r²SCAN+rVV10": -0.07, "HSE06-D3(BJ)": -0.26, "optB88-vdW": -0.16, "rev-vdW-DF2": -0.15}, "agreement": "The slab's 4 methods with dispersion agree on the sign, and span 0.19 eV, about a value near zero."}, "held_by": "no bond or hydrogen bond, going by distances", "shortest_distances_Å": {"its H to the face's Mo": 2.2}, "states": {"the surface alone": {"bonded_neighbours_Å": {"Mo105": "N116 1.94, N107 1.94, N125 1.95, O97 2.07, O23 2.13, O43 2.21"}, "bader_charges_e": {"Mo105": 2.33}, "moments_muB": {"cell": -2.0, "Mo105": -0.74, "Mo45": -0.68, "Mo73": -0.12}, "gap_eV": {"r²SCAN+rVV10": 0.26, "HSE06-D3(BJ)": 0.96}, "band_edges_from_the_vacuum_eV": {"r²SCAN+rVV10": {"highest_filled": -4.37, "lowest_empty": -4.11}, "HSE06-D3(BJ)": {"highest_filled": -4.95, "lowest_empty": -3.99}}, "dipole_e_Å": 1.61}, "the free molecule": {"bonded_neighbours_Å": {"H133": "H134 0.74", "H134": "H133 0.74"}, "bader_charges_e": {"H133": 0.0, "H134": 0.0}, "homo_lumo_gap_eV": {"r²SCAN+rVV10": 10.91, "HSE06-D3(BJ)": 11.49}}, "the bound molecule": {"bonded_neighbours_Å": {"Mo105": "N116 1.91, N125 1.94, N107 1.96, O97 2.03, O23 2.11", "H133": "H134 0.76", "H134": "H133 0.76"}, "bader_charges_e": {"Mo105": 2.27, "H133": 0.04, "H134": -0.01, "sum over the atoms from the gas": 0.03}, "moments_muB": {"cell": 0.0, "Mo105": 0.88, "Mo45": -0.69}, "gap_eV": {"r²SCAN+rVV10": 1.0, "HSE06-D3(BJ)": 1.99}, "dipole_e_Å": 1.85}}, "vibrations": {"method": "r²SCAN+rVV10, harmonic, with imaginary wavenumbers written as negative", "moving_atoms": "H2", "zero_point_energy_less_the_reactants_eV": 0.14, "wavenumbers_per_cm": [4124, 909, 636, 404, 358, 286]}, "positions_Å": "O23 9.99 3.04 17.65; O97 10.72 0.35 17.39; Mo105 9.21 1.25 18.43; N107 7.51 2.15 18.72; N116 10.26 1.42 20.02; N125 8.40 -0.46 18.85; H133 8.60 0.87 16.26; H134 8.47 1.61 16.38"}, "notes_on_the_binding": ["HSE06-D3(BJ)'s values are less sure, since the program warned of the surface alone and the bound molecule (dispersion reference change)."], "reactions": [{"sort": "transfer of its hydrogen to the fragment's NMe₂", "equation": "Mo(NMe₂)₃* + H₂ → MoH(NMe₂)₂* + HNMe₂", "reacting_bonds": {"where_the_path's_search_began": "at the grafted Mo, with the molecule's hydrogen going straight to the NMe₂", "bonds_to_form": ["H134–N107", "Mo105–H133"], "bonds_to_break": ["H133–H134"], "bonds_free_to_break_or_stay": ["Mo105–N107"]}, "outcome": "One saddle was found on the path.", "doubts": ["Some of these results are doubtful; see the notes after them."], "values": [{"quantity": "barrier, from the bound molecule to the highest saddle", "eV": {"r²SCAN+rVV10": 1.0, "HSE06-D3(BJ)": 0.98, "optB88-vdW": 1.05, "rev-vdW-DF2": 0.98}, "agreement": "The slab's 4 methods with dispersion span 0.07 eV, or 7% of r²SCAN+rVV10's value."}, {"quantity": "energy of the highest saddle, from the reactants apart", "eV": {"r²SCAN+rVV10": 0.93, "HSE06-D3(BJ)": 0.72, "optB88-vdW": 0.89, "rev-vdW-DF2": 0.84}, "agreement": "The slab's 4 methods with dispersion agree on the sign, and span 0.21 eV, or 23% of r²SCAN+rVV10's value."}, {"quantity": "reaction energy with all the products on the surface, from the reactants apart", "eV": {"r²SCAN+rVV10": -0.04, "HSE06-D3(BJ)": -0.31, "optB88-vdW": -0.09, "rev-vdW-DF2": -0.1}, "agreement": "The slab's 4 methods with dispersion agree on the sign, and span 0.27 eV, about a value near zero."}, {"quantity": "reaction energy with the by-product in the gas, from the reactants apart", "eV": {"r²SCAN+rVV10": 0.75, "HSE06-D3(BJ)": 0.42, "optB88-vdW": 0.69, "rev-vdW-DF2": 0.51}, "agreement": "The slab's 4 methods with dispersion agree on the sign, and span 0.33 eV, or 44% of r²SCAN+rVV10's value."}, {"quantity": "desorption energy of the by-product, which includes the surface's relaxation afterwards, with no barrier searched for", "eV": {"r²SCAN+rVV10": 0.8, "HSE06-D3(BJ)": 0.73, "optB88-vdW": 0.79, "rev-vdW-DF2": 0.61}, "agreement": "The slab's 4 methods with dispersion agree on the sign, and span 0.19 eV, or 24% of r²SCAN+rVV10's value."}], "notes": ["HSE06-D3(BJ)'s values are less sure, since the program warned of the surface before the step, the path's start, the saddle, the path's end and the surface after the step (dispersion reference change).", "optB88-vdW's values are less sure, since the program warned of the path's end (changed order).", "rev-vdW-DF2's values are less sure, since the program warned of the path's end (changed order)."], "states": [{"state": "the path's start", "is": "a minimum", "energy_eV": -0.07, "lengths_Å": {"H134–N107": 2.59, "Mo105–H133": 2.28, "H133–H134": 0.76, "Mo105–N107": 1.96}, "bonded_neighbours_Å": {"Mo105": "N116 1.91, N125 1.94, N107 1.96, O97 2.03, O23 2.11", "N107": "C108 1.45, C106 1.46, Mo105 1.96", "H133": "H134 0.76", "H134": "H133 0.76"}, "bader_charges_e": {"Mo105": 2.27, "N107": -1.12, "H133": 0.04, "H134": -0.01, "sum over the atoms from the gas": 0.03}, "moments_muB": {"cell": 0.0, "Mo105": 0.88, "Mo45": -0.69}, "gap_eV": {"r²SCAN+rVV10": 1.0, "HSE06-D3(BJ)": 1.99}, "dipole_e_Å": 1.85, "other_bonds_since_the_reactants": "O43–Mo105 parted"}, {"state": "the saddle", "is": "a saddle", "energy_eV": 0.93, "lengths_Å": {"H134–N107": 1.33, "Mo105–H133": 1.89, "H133–H134": 1.08, "Mo105–N107": 2.09}, "angles_deg": {"H133–H134–N107": 147, "Mo105–N107–H134": 65, "H134–H133–Mo105": 76, "N107–Mo105–H133": 71}, "imaginary_wavenumber_per_cm": 1352, "bonded_neighbours_Å": {"Mo105": "H133 1.89, H134 1.94, N125 1.93, N116 1.95, N107 2.09, O97 2.01, O23 2.09", "N107": "H134 1.33, C108 1.46, C106 1.47, Mo105 2.09", "H133": "Mo105 1.89", "H134": "N107 1.33, Mo105 1.94"}, "bader_charges_e": {"Mo105": 2.24, "N107": -1.14, "H133": -0.3, "H134": 0.29}, "moments_muB": {"cell": 0.0, "Mo105": 0.94, "Mo45": -0.68}, "gap_eV": {"r²SCAN+rVV10": 1.0, "HSE06-D3(BJ)": 1.98}, "dipole_e_Å": 1.85, "other_bonds_since_the_reactants": "O43–Mo105 parted"}, {"state": "the path's end", "is": "a minimum", "energy_eV": -0.04, "lengths_Å": {"H134–N107": 1.02, "Mo105–H133": 1.73, "H133–H134": 2.39, "Mo105–N107": 2.23}, "bonded_neighbours_Å": {"Mo105": "H133 1.73, N125 1.91, N116 1.99, N107 2.23, O97 1.94, O23 2.14", "N107": "H134 1.02, C108 1.48, C106 1.48, Mo105 2.23", "H133": "Mo105 1.73", "H134": "N107 1.02"}, "bader_charges_e": {"Mo105": 2.2, "N107": -1.11, "H133": -0.31, "H134": 0.43}, "moments_muB": {"cell": -2.0, "Mo105": -0.82, "Mo45": -0.69, "Mo73": -0.14}, "gap_eV": {"r²SCAN+rVV10": 0.98, "HSE06-D3(BJ)": 1.9}, "dipole_e_Å": 1.94, "other_bonds_since_the_reactants": "O43–Mo105 parted"}, {"state": "the surface after the step", "is": "a minimum", "lengths_Å": {"Mo105–H133": 1.73}, "bonded_neighbours_Å": {"Mo105": "H133 1.73, N125 1.88, N116 1.91, O97 1.91, O23 1.97, C126 2.59", "H133": "Mo105 1.73"}, "bader_charges_e": {"Mo105": 2.22, "H133": -0.32}, "moments_muB": {"cell": 0.0, "Mo45": -0.67, "Mo105": 0.62, "Mo73": 0.17}, "gap_eV": {"r²SCAN+rVV10": 0.97, "HSE06-D3(BJ)": 1.81}, "band_edges_from_the_vacuum_eV": {"r²SCAN+rVV10": {"highest_filled": -4.89, "lowest_empty": -3.92}, "HSE06-D3(BJ)": {"highest_filled": -5.54, "lowest_empty": -3.73}}, "dipole_e_Å": 1.76, "other_bonds_since_the_reactants": "O43–Mo105 parted"}, {"state": "the leaving gas", "is": "a molecule of C₂H₇N", "lengths_Å": {"H134–N107": 1.01}, "bonded_neighbours_Å": {"N107": "H134 1.01, C108 1.45, C106 1.45", "H134": "N107 1.01"}, "bader_charges_e": {"N107": -1.03, "H134": 0.34}, "homo_lumo_gap_eV": {"r²SCAN+rVV10": 5.15, "HSE06-D3(BJ)": 5.6}}], "vibrations_at_its_top": {"method": "r²SCAN+rVV10, harmonic, with imaginary wavenumbers written as negative", "moving_atoms": "C2H8N", "zero_point_energy_less_the_reactants_eV": 0.13, "wavenumbers_per_cm": [3151, 3147, 3064, 3057, 3003, 2998, 1822, 1623, 1499, 1497, 1480, 1477, 1455, 1430, 1392, 1248, 1156, 1128, 1085, 1054, 1040, 914, 610, 511, 368, 285, 259, 225, 186, 137, 100, 83, -1353]}, "positions_Å": {"the saddle": "O23 9.77 3.04 17.87; O97 10.75 0.48 17.24; Mo105 9.21 1.09 18.36; C106 6.05 1.04 18.43; N107 7.27 1.86 18.53; C108 6.94 3.22 18.97; H109 6.23 0.14 17.85; H110 5.26 1.61 17.93; H111 5.70 0.78 19.43; H112 6.31 3.14 19.86; H113 7.83 3.78 19.24; H114 6.38 3.77 18.20; N116 10.44 1.19 19.87; N125 8.58 -0.68 18.77; H133 8.46 1.32 16.64; H134 7.73 1.76 17.29", "the surface after the step": "O23 9.26 3.46 18.56; O97 11.00 0.24 17.47; Mo105 10.06 1.68 18.30; N116 11.59 2.24 19.30; N125 8.72 0.68 19.16; C126 7.82 0.42 18.06; H133 9.98 2.24 16.67"}, "notes_on_the_results": {"doubts": ["The total spin changes between the reactants apart and the path's start. The crossing between the spin states wasn't calculated, and may lie higher or slow the step.", "The total spin changes between the saddle and the path's end. The crossing between the spin states wasn't calculated, and may lie higher or slow the step.", "The total spin changes between the path's end and the products apart. The crossing between the spin states wasn't calculated, and may lie higher or slow the step.", "The program warned of the electronic state or energy of the path's start (changed order).", "The program warned of the electronic state or energy of the saddle (changed order).", "The single point of the surface after the step has a force of 0.21 eV/Å, where the run that made its structure had 0.02.", "The program warned of the electronic state or energy of the surface after the step (changed order)."]}}], "rates": {"about": "Rates are by transition-state theory, from each named method's energies on r²SCAN+rVV10's structures, with a value for each temperature. The spread is the range of the methods' logarithms. rev-vdW-DF2 and optB88-vdW are close kin, so their agreement shows little. Gases are ideal, with their translation, rigid rotation, symmetry number and spin. Calculated vibrations are r²SCAN+rVV10's harmonic ones, of the whole molecule and of the surface's light atoms that it engages. A small imaginary one counts as real, and any under 50 cm⁻¹ is raised to that. Every site is taken to cover 0.2 nm², to match the calculated one, to ignore its neighbours and to trap each molecule that strikes it while it's empty. Desorption follows from that by detailed balance. “At once” marks a constant over kT/h, about 10¹³ s⁻¹, where this theory fails and no spread is given. A reaction's rate is how fast an unreacted site is converted for good, if that were its only reaction. A product can fall back until its by-product leaves, or until a further step uses it up, which is assumed to take a second. Only the time that a site spends unreacted is counted, so a rate can exceed that step's. The rate includes the wait for a molecule, so it can't exceed the collisions, and methods that all reach that limit may still differ on the barrier. Tunnelling, other conformers and a weakly bound molecule's free gliding are left out, so the spread isn't the whole error. These are single steps on an ideal face, and not rates of growth.", "celsius": [150, 250, 350, 450], "gas_pressure_Pa": 10, "log10_collisions_with_a_site_per_second": [5.3, 5.2, 5.2, 5.1], "the_whole_molecule": {"vibrations": "calculated", "entropy_of_adsorption_J_per_mol_K_at_250_C_and_1_bar": -121, "desorption": {"log10_rate_constant_per_second": {"r²SCAN+rVV10": ["at once", "at once", "at once", "at once"], "rev-vdW-DF2": ["at once", "at once", "at once", "at once"], "optB88-vdW": ["at once", "at once", "at once", "at once"], "HSE06-D3(BJ)": ["at once", "at once", "at once", "at once"]}}, "log10_share_of_sites_taken_if_it_did_not_react": {"r²SCAN+rVV10": [-10.6, -10.5, -10.5, -10.5], "rev-vdW-DF2": [-9.7, -9.8, -9.9, -9.9], "optB88-vdW": [-9.6, -9.7, -9.8, -9.9], "HSE06-D3(BJ)": [-8.3, -8.7, -9.0, -9.2], "spread": [2.3, 1.8, 1.5, 1.3]}}, "reactions": [{"equation": "Mo(NMe₂)₃* + H₂ → MoH(NMe₂)₂* + HNMe₂", "vibrations": "calculated", "over_its_transition_state_from_the_bound_molecule": {"log10_prefactor_per_second_at_250_C": 12.3, "arrhenius_activation_energy_eV_at_250_C": {"r²SCAN+rVV10": 0.97, "rev-vdW-DF2": 0.95, "optB88-vdW": 1.01, "HSE06-D3(BJ)": 0.95}, "log10_rate_constant_per_second": {"r²SCAN+rVV10": [0.8, 3.0, 4.5, 5.5], "rev-vdW-DF2": [1.0, 3.2, 4.6, 5.7], "optB88-vdW": [0.2, 2.6, 4.1, 5.2], "HSE06-D3(BJ)": [1.0, 3.2, 4.6, 5.7], "spread": [0.8, 0.6, 0.5, 0.5]}}, "log10_reverse_rate_constant_per_second": {"r²SCAN+rVV10": [2.8, 4.7, 6.0, 7.0], "rev-vdW-DF2": [3.3, 5.1, 6.3, 7.2], "optB88-vdW": [2.7, 4.6, 5.9, 6.9], "HSE06-D3(BJ)": [2.1, 4.2, 5.6, 6.6], "spread": [1.2, 0.9, 0.7, 0.6]}, "desorption_of_its_by_product": {"log10_prefactor_per_second_at_250_C": 17.2, "arrhenius_activation_energy_eV_at_250_C": {"r²SCAN+rVV10": 0.66, "rev-vdW-DF2": 0.47, "optB88-vdW": 0.65, "HSE06-D3(BJ)": 0.59}, "log10_rate_constant_per_second": {"r²SCAN+rVV10": [9.3, 10.8, 11.8, 12.5], "rev-vdW-DF2": [11.6, 12.7, "at once", "at once"], "optB88-vdW": [9.5, 10.9, 11.9, 12.6], "HSE06-D3(BJ)": [10.2, 11.5, 12.4, 13.1], "spread": [2.3, 1.9, null, null]}}, "log10_chance_that_a_colliding_molecule_reacts_before_it_leaves": {"r²SCAN+rVV10": [-15.0, -12.7, -11.2, -10.0], "rev-vdW-DF2": [-13.9, -11.9, -10.4, -9.4], "optB88-vdW": [-14.6, -12.4, -10.9, -9.8], "HSE06-D3(BJ)": [-12.6, -10.8, -9.5, -8.6], "spread": [2.4, 1.9, 1.7, 1.4]}, "log10_rate_per_site_per_second": {"r²SCAN+rVV10": [-9.8, -7.5, -6.0, -4.9], "rev-vdW-DF2": [-8.7, -6.7, -5.3, -4.3], "optB88-vdW": [-9.3, -7.2, -5.7, -4.6], "HSE06-D3(BJ)": [-7.3, -5.6, -4.3, -3.5], "spread": [2.5, 1.9, 1.7, 1.4]}}]}, "notes_on_the_results": {"doubts": ["The face has rearranged under the bound molecule, in that 1 of its Mo–O bonds parted. The binding includes that, and no barrier to it was searched for.", "D3's coefficients for Mo switch near these structures, by a step of about 0.17 eV for each such atom, so HSE06-D3(BJ)'s values are less sure.", "The program warned of the electronic state or energy of the bound molecule (changed order)."]}, "run_times": ["r²SCAN+rVV10 relaxation, with the learned potential PET-MAD choosing the steps, 7 runs (124 to 134 atoms): 340 to 3,021 s each on 16 vCPUs (AMD EPYC, Intel Xeon).", "r²SCAN+rVV10 single point, with a search for lower electronic states, 9 runs (124 to 134 atoms): 164 to 566 s each on 16 vCPUs (AMD EPYC, Intel Xeon).", "r²SCAN+rVV10 relaxation of a molecule in the DFT code, with the learned potential PET-MAD choosing the steps, 2 runs (2 to 10 atoms): 13 to 57 s each on 8 vCPUs (AMD EPYC, Intel Xeon).", "r²SCAN+rVV10 single point of a molecule in the DFT code, with a search for lower electronic states, 2 runs (2 to 10 atoms): 18 to 103 s each on 8 vCPUs (AMD EPYC, Intel Xeon).", "search for the step's paths with the learned potential PET-MAD and D3(BJ) (134 atoms): 3,446 s on 16 vCPUs (Intel Xeon).", "first guesses at the step's saddles with the learned potential PET-MAD and D3(BJ) (134 atoms): 572 s on 16 vCPUs (AMD EPYC).", "searches for saddles and their ends with a learned potential, and not DFT, 3 runs (134 atoms): 10 to 181 s each on one shared H100.", "turning groups about their bonds, with no energies: 3 s on 4 vCPUs (Intel Xeon).", "checks of the proposed structures with the learned potential PET-MAD and D3(BJ) (134 atoms): 422 s on 8 vCPUs (Intel Xeon).", "r²SCAN+rVV10 search for saddles and their ends in the DFT code, with the learned potential PET-MAD choosing the steps (134 atoms): 3,098 s on 32 vCPUs (AMD EPYC).", "anneals by molecular dynamics, and relaxations with a learned potential, and not DFT (124 atoms): 59 s on one shared H100.", "rev-vdW-DF2 single point of a molecule in the DFT code, with a search for lower electronic states, 2 runs (2 to 10 atoms): 10 to 29 s each on 8 vCPUs (AMD EPYC, Intel Xeon).", "optB88-vdW single point of a molecule in the DFT code, with a search for lower electronic states, 2 runs (2 to 10 atoms): 10 to 32 s each on 8 vCPUs (AMD EPYC, Intel Xeon).", "HSE06-D3(BJ) single point of a molecule in the DFT code, with a search for lower electronic states, 2 runs (2 to 10 atoms): 9 to 35 s each on 8 vCPUs (AMD EPYC, Intel Xeon).", "rev-vdW-DF2 single point, with a search for lower electronic states (132 atoms): 516 s on 16 vCPUs (Intel Xeon).", "optB88-vdW single point, with a search for lower electronic states (132 atoms): 168 s on 16 vCPUs (AMD EPYC).", "HSE06-D3(BJ) single point, with a search for lower electronic states (132 atoms): 1,272 s on 16 vCPUs (Intel Xeon).", "rev-vdW-DF2 single points on 4 structures in the DFT code, with a search for lower electronic states (134 atoms): 1,021 s on 16 vCPUs (Intel Xeon).", "optB88-vdW single points on 4 structures in the DFT code, with a search for lower electronic states (134 atoms): 703 s on 16 vCPUs (AMD EPYC).", "HSE06-D3(BJ) single points on 4 structures in the DFT code, with a search for lower electronic states (134 atoms): 6,892 s on 16 vCPUs (Intel Xeon).", "r²SCAN+rVV10 force constants by finite differences in the DFT code, 6 runs (124 to 134 atoms): 313 to 3,070 s each on 16 vCPUs (AMD EPYC, Intel Xeon).", "r²SCAN+rVV10 force constants by finite differences in the DFT code, 2 runs (2 to 10 atoms): 25 to 753 s each on 8 vCPUs (AMD EPYC, Intel Xeon)."]}